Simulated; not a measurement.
{"material": "amorphous Sc₂O₃ on monolayer WS₂", "family": "amorphous insulators on monolayer channels", "design": {"channel": "WS2", "host": "Sc", "guest": null, "share": 0.3, "nitrogen": 0}, "what": "one periodic stack of amorphous Sc₂O₃ and monolayer WS₂, with two interfaces", "formula": "Sc46W12H8O73S24", "method": "A stack is periodic, with one perfect trigonal prismatic sheet of 12 formula units between the two faces of a film of the insulator. The film was melted and quenched alone by the learned potential PET-MAD, with every mass set to 25 u, and four hydrogens on each face, which extra anions balance (two H₂O in an oxide). Restraints kept it within 21 Å, the anions apart, and each hydrogen on an anion near its face. That potential, with D3's dispersion, laid the sheet on the film and set the stack's height. Then r²SCAN+rVV10 relaxed its atoms for up to about eight steps at Γ, and r²SCAN at one other k-point lined up the sheet and the film's middle by the potentials at their atoms. The insulator's edges are medians over 6 cells of the glass alone, which PET-MAD quenched and r²SCAN relaxed. They are from PBE0 with 1/ε∞ of exact exchange, in one snapshot of PET-MAD's zero-point and 300 K vibrations. The sheet is cut from the 2H crystal, as r²SCAN+rVV10 relaxes that. Its edges are the free sheet's in HSE06, each moved as spin–orbit coupling moves r²SCAN's. The code is our DFT code, but for the crystal, the spin–orbit shifts and the glass's ε∞, which are VASP's.", "check_against_measurements": {"summary": "This method failed its check, against 20 barriers for holes by photoemission on MoS₂ and WS₂ of one or more layers. A change of insulator was 1.31 eV off (root mean square), where 0.5 was allowed and predicting no change gives 1.28. The values were 1.0 eV off, and the worst, one each of TiO₂ and ZnO, 2.5 eV. Three changes of channel on silica were 0.95 eV off, against 0.57. Six conduction edges by internal photoemission were from 0.4 eV too low to 1.4 eV too high. These figures are from before hydrogen was tethered to the anions in the melt. The channel's gap, which the barrier for electrons subtracts, is unchecked, as are the density, the permittivity and the bonds.", "properties": {}}, "caveats": ["The barriers rest on the dipoles of the film's faces, which the potential and the assumed amount of hydrogen set, and the standard errors leave that out. The potential feels no long-range field, and nothing keeps a film unpolarised. So a stack's barriers are for the film's middle, between faces whose own can differ by 2 eV. An insulator that is grown on a sheet may meet it quite differently, and its screening of the sheet's gap isn't included.", "A stack has a gap if r²SCAN gives it over 0.3 eV at its one k-point. The others are averaged in, and the mean is unsound if they are the majority.", "By our own rule, a cell is partly crystallised if its cations' strongest Bragg peak is over half a perfect crystal's. Glassy ones have 0.15 to 0.4 of it, and some lie between.", "The hybrid's gaps of these glasses can miss those of real films by about 2 eV either way. Silica's is 9.9 eV against a measured 8.9 (Afanas'ev and Stesmans, 2000).", "The quick quench leaves defects in some films, such as molecules of water, or silicon with under four anions."], "this_stack": {"electron_barrier_ev": 1.752, "hole_barrier_ev": 1.935, "r2scan_gap_at_one_k_point_ev": 2.386}, "mean_of_all_stacks": {"electron_barrier_ev": 2.327, "hole_barrier_ev": 1.36, "percent_with_a_gap": 100.0}, "partly_crystallised": false, "strongest_bragg_peak_of_the_cations": 0.345, "closest_pair_across_without_hydrogen": {"atoms": "S–O", "angstrom": 2.84}, "hydrogens_on_no_anion": 0, "oxygens_with_two_or_more_hydrogens": 0, "quench_ps": 14.7, "structure_from_learned_potential": {"lattice_angstrom": [[10.97, 0.0, 0.0], [-5.485, 9.5, 0.0], [0.0, 0.0, 22.52]], "sites_fractional": [["W", 0.1541, 0.6362, 0.0619], ["S", 0.8218, 0.3043, 0.9913], ["S", 0.8206, 0.3025, 0.1293], ["W", 0.3212, 0.9705, 0.0615], ["S", 0.9885, 0.637, 0.9921], ["S", 0.987, 0.6357, 0.131], ["W", 0.1523, 0.1345, 0.0611], ["S", 0.8209, 0.8028, 0.9928], ["S", 0.8226, 0.805, 0.1316], ["W", 0.3211, 0.472, 0.0624], ["S", 0.988, 0.1371, 0.9914], ["S", 0.988, 0.138, 0.1307], ["W", 0.4891, 0.8048, 0.0632], ["S", 0.1564, 0.4713, 0.9922], ["S", 0.1527, 0.4694, 0.1314], ["W", 0.489, 0.3024, 0.0615], ["S", 0.1546, 0.9698, 0.9917], ["S", 0.1547, 0.9705, 0.1311], ["W", 0.6554, 0.6376, 0.063], ["S", 0.3207, 0.3051, 0.9939], ["S", 0.3208, 0.3011, 0.129], ["W", 0.822, 0.9708, 0.0616], ["S", 0.4899, 0.6393, 0.995], ["S", 0.4878, 0.6366, 0.1325], ["W", 0.6541, 0.1361, 0.0606], ["S", 0.3222, 0.8028, 0.9932], ["S", 0.3198, 0.8033, 0.1314], ["W", 0.8211, 0.47, 0.0612], ["S", 0.4872, 0.1365, 0.9914], ["S", 0.4885, 0.1359, 0.1307], ["W", 0.9884, 0.8036, 0.0618], ["S", 0.6539, 0.4714, 0.9924], ["S", 0.6543, 0.4685, 0.131], ["W", 0.9883, 0.3034, 0.0609], ["S", 0.654, 0.9687, 0.9921], ["S", 0.6569, 0.9727, 0.1312], ["O", 0.4675, 0.6881, 0.2792], ["O", 0.9528, 0.075, 0.4356], ["Sc", 0.5307, 0.0762, 0.4286], ["O", 0.524, 0.2753, 0.2596], ["O", 0.8029, 0.35, 0.4739], ["Sc", 0.822, 0.1903, 0.2999], ["O", 0.8081, 0.8626, 0.7476], ["Sc", 0.2461, 0.9428, 0.5395], ["Sc", 0.0349, 0.5273, 0.3778], ["O", 0.9227, 0.3921, 0.7868], ["O", 0.1382, 0.0762, 0.7187], ["Sc", 0.9086, 0.2433, 0.4502], ["Sc", 0.7431, 0.9149, 0.4395], ["O", 0.7023, 0.5714, 0.2716], ["Sc", 0.6631, 0.9699, 0.5589], ["O", 0.6274, 0.0338, 0.2691], ["Sc", 0.8135, 0.7028, 0.3396], ["O", 0.3727, 0.929, 0.4807], ["O", 0.5941, 0.2033, 0.8261], ["O", 0.0805, 0.1972, 0.8224], ["O", 0.1687, 0.7085, 0.711], ["O", 0.2097, 0.5151, 0.7801], ["Sc", 0.7372, 0.4054, 0.2858], ["Sc", 0.6602, 0.4896, 0.639], ["O", 0.6175, 0.3107, 0.5813], ["O", 0.3511, 0.5804, 0.4118], ["Sc", 0.4546, 0.6166, 0.5755], ["Sc", 0.2446, 0.2203, 0.6536], ["Sc", 0.4833, 0.1537, 0.6402], ["O", 0.8234, 0.5117, 0.6962], ["O", 0.2016, 0.73, 0.3946], ["O", 0.1584, 0.5444, 0.3088], ["O", 0.1928, 0.7757, 0.5951], ["O", 0.3179, 0.8834, 0.2724], ["O", 0.2808, 0.0081, 0.8038], ["Sc", 0.3402, 0.5072, 0.7198], ["O", 0.5623, 0.7828, 0.5037], ["O", 0.4193, 0.6721, 0.6551], ["O", 0.3607, 0.3563, 0.7621], ["O", 0.3184, 0.1267, 0.5828], ["O", 0.5139, 0.9873, 0.6044], ["O", 0.862, 0.3569, 0.2539], ["Sc", 0.3887, 0.7568, 0.4547], ["O", 0.8534, 0.5325, 0.3582], ["O", 0.497, 0.8782, 0.3787], ["Sc", 0.6401, 0.8757, 0.3097], ["O", 0.7987, 0.1804, 0.5935], ["O", 0.4087, 0.2791, 0.867], ["Sc", 0.0412, 0.2985, 0.7652], ["O", 0.6567, 0.23, 0.3555], ["O", 0.0619, 0.7762, 0.4931], ["O", 0.2918, 0.6263, 0.5282], ["Sc", 0.4503, 0.3303, 0.5428], ["O", 0.701, 0.0641, 0.474], ["Sc", 0.0044, 0.6424, 0.6497], ["O", 0.5127, 0.2412, 0.4624], ["O", 0.6459, 0.6238, 0.6879], ["O", 0.0513, 0.1053, 0.6064], ["Sc", 0.2266, 0.4343, 0.4895], ["O", 0.1656, 0.3477, 0.6804], ["Sc", 0.3197, 0.7291, 0.3243], ["Sc", 0.0729, 0.5977, 0.7901], ["Sc", 0.5022, 0.4781, 0.8258], ["Sc", 0.4659, 0.0262, 0.7785], ["O", 0.5379, 0.9198, 0.7225], ["O", 0.6942, 0.5113, 0.8021], ["O", 0.1836, 0.6665, 0.8664], ["Sc", 0.0143, 0.2754, 0.6145], ["Sc", 0.1439, 0.3506, 0.3099], ["Sc", 0.8185, 0.6818, 0.748], ["Sc", 0.3559, 0.8244, 0.6598], ["O", 0.7141, 0.5798, 0.4494], ["O", 0.4916, 0.6465, 0.7772], ["O", 0.8265, 0.868, 0.2812], ["O", 0.0151, 0.4645, 0.5971], ["O", 0.3155, 0.4071, 0.5721], ["O", 0.6047, 0.5588, 0.5617], ["O", 0.3617, 0.0568, 0.372], ["Sc", 0.4962, 0.4368, 0.2765], ["O", 0.6272, 0.2012, 0.7086], ["O", 0.5122, 0.4127, 0.3642], ["O", 0.9756, 0.8057, 0.6736], ["O", 0.7874, 0.026, 0.359], ["O", 0.8434, 0.8847, 0.5163], ["Sc", 0.7075, 0.082, 0.6772], ["Sc", 0.8081, 0.3601, 0.5611], ["O", 0.3453, 0.9914, 0.6935], ["Sc", 0.6157, 0.7825, 0.7124], ["Sc", 0.9882, 0.0486, 0.3455], ["O", 0.4579, 0.3298, 0.6543], ["O", 0.378, 0.3826, 0.4669], ["O", 0.9066, 0.1596, 0.7], ["Sc", 0.1497, 0.8945, 0.737], ["O", 0.4227, 0.5488, 0.8857], ["O", 0.9931, 0.1753, 0.2768], ["O", 0.4705, 0.886, 0.8433], ["Sc", 0.2397, 0.1741, 0.8053], ["Sc", 0.933, 0.9755, 0.6801], ["O", 0.0441, 0.2597, 0.5184], ["O", 0.3039, 0.4021, 0.249], ["O", 0.1886, 0.2227, 0.3597], ["Sc", 0.5225, 0.5614, 0.4195], ["Sc", 0.6896, 0.3944, 0.4196], ["O", 0.7249, 0.9162, 0.6365], ["Sc", 0.1647, 0.888, 0.4133], ["Sc", 0.3406, 0.2206, 0.409], ["Sc", 0.0961, 0.6174, 0.5299], ["O", 0.1965, 0.0564, 0.4708], ["Sc", 0.4854, 0.0897, 0.2946], ["Sc", 0.0351, 0.0655, 0.5135], ["O", 0.0705, 0.4802, 0.462], ["O", 0.8679, 0.5785, 0.5746], ["O", 0.0029, 0.8681, 0.3653], ["Sc", 0.8126, 0.6877, 0.5205], ["Sc", 0.3686, 0.661, 0.8422], ["O", 0.9696, 0.3174, 0.3682], ["O", 0.6706, 0.7471, 0.3781], ["O", 0.0019, 0.7341, 0.7893], ["Sc", 0.7332, 0.3629, 0.7691], ["H", 0.8453, 0.8628, 0.2396], ["H", 0.4413, 0.6627, 0.2381], ["H", 0.2688, 0.3403, 0.2148], ["H", 0.2778, 0.8584, 0.2331], ["H", 0.5162, 0.9361, 0.8792], ["H", 0.3841, 0.2841, 0.9077], ["H", 0.5378, 0.2251, 0.8534], ["H", 0.1906, 0.751, 0.8823]]}, "structure_after_r2scan": {"lattice_angstrom": [[10.97, 0.0, 0.0], [-5.485, 9.5, 0.0], [0.0, 0.0, 22.52]], "sites_fractional": [["W", 0.1617, 0.5491, 0.0642], ["S", 0.8277, 0.2148, 0.9944], ["S", 0.8293, 0.2145, 0.1341], ["W", 0.3289, 0.8825, 0.0657], ["S", 0.9949, 0.5485, 0.9946], ["S", 0.9957, 0.5486, 0.1344], ["W", 0.1603, 0.0478, 0.0655], ["S", 0.8278, 0.7146, 0.9953], ["S", 0.8302, 0.7169, 0.1349], ["W", 0.3282, 0.3827, 0.0658], ["S", 0.9952, 0.048, 0.9947], ["S", 0.9941, 0.0492, 0.1347], ["W", 0.4958, 0.7153, 0.0654], ["S", 0.1631, 0.3826, 0.9945], ["S", 0.1585, 0.3819, 0.1337], ["W", 0.4962, 0.2163, 0.0662], ["S", 0.1625, 0.8823, 0.9957], ["S", 0.1606, 0.881, 0.1349], ["W", 0.6628, 0.5491, 0.066], ["S", 0.3282, 0.2146, 0.9974], ["S", 0.3271, 0.2145, 0.1352], ["W", 0.8286, 0.8822, 0.0647], ["S", 0.4964, 0.5482, 0.9967], ["S", 0.496, 0.5488, 0.1357], ["W", 0.6622, 0.0488, 0.065], ["S", 0.3305, 0.7171, 0.9957], ["S", 0.3279, 0.7142, 0.1349], ["W", 0.8295, 0.3818, 0.0648], ["S", 0.495, 0.0497, 0.996], ["S", 0.4962, 0.0496, 0.1355], ["W", 0.9952, 0.7148, 0.0647], ["S", 0.6616, 0.3823, 0.9958], ["S", 0.6652, 0.3832, 0.1352], ["W", 0.9946, 0.2149, 0.0639], ["S", 0.6611, 0.8814, 0.9952], ["S", 0.6627, 0.8825, 0.135], ["O", 0.4713, 0.6822, 0.2825], ["O", 0.9636, 0.1029, 0.4381], ["Sc", 0.532, 0.0878, 0.4232], ["O", 0.5199, 0.2934, 0.2634], ["O", 0.8147, 0.382, 0.4729], ["Sc", 0.8153, 0.1953, 0.3001], ["O", 0.7878, 0.8848, 0.7399], ["Sc", 0.2798, 0.9811, 0.5419], ["Sc", 0.0413, 0.5395, 0.3752], ["O", 0.9148, 0.4346, 0.7836], ["O", 0.1311, 0.1127, 0.7196], ["Sc", 0.9173, 0.268, 0.451], ["Sc", 0.7522, 0.9376, 0.446], ["O", 0.7005, 0.5867, 0.2753], ["Sc", 0.6389, 0.0101, 0.5579], ["O", 0.6224, 0.033, 0.2715], ["Sc", 0.814, 0.7078, 0.3486], ["O", 0.3714, 0.9409, 0.4751], ["O", 0.5809, 0.2513, 0.8249], ["O", 0.0718, 0.2366, 0.8226], ["O", 0.1569, 0.7452, 0.7111], ["O", 0.2035, 0.5569, 0.7797], ["Sc", 0.7375, 0.4193, 0.2787], ["Sc", 0.6566, 0.5225, 0.6323], ["O", 0.6102, 0.3411, 0.5806], ["O", 0.3687, 0.5924, 0.4223], ["Sc", 0.474, 0.6502, 0.5783], ["Sc", 0.2462, 0.2627, 0.6535], ["Sc", 0.4792, 0.1907, 0.6426], ["O", 0.806, 0.5551, 0.6956], ["O", 0.2093, 0.7416, 0.3901], ["O", 0.1682, 0.5532, 0.3071], ["O", 0.1802, 0.804, 0.5937], ["O", 0.3197, 0.8943, 0.2659], ["O", 0.2773, 0.0483, 0.8049], ["Sc", 0.3243, 0.5455, 0.7166], ["O", 0.5709, 0.8247, 0.5091], ["O", 0.3971, 0.7062, 0.653], ["O", 0.3453, 0.3937, 0.7603], ["O", 0.3107, 0.1576, 0.5847], ["O", 0.4709, 0.0142, 0.5941], ["O", 0.849, 0.3516, 0.2475], ["Sc", 0.3962, 0.7718, 0.4534], ["O", 0.8597, 0.5369, 0.3507], ["O", 0.4949, 0.8873, 0.3767], ["Sc", 0.6408, 0.88, 0.316], ["O", 0.7839, 0.215, 0.5962], ["O", 0.396, 0.3264, 0.8676], ["Sc", 0.0348, 0.3382, 0.7649], ["O", 0.6577, 0.2392, 0.3523], ["O", 0.054, 0.7682, 0.4863], ["O", 0.2992, 0.6523, 0.5304], ["Sc", 0.4412, 0.3465, 0.5384], ["O", 0.707, 0.094, 0.4733], ["Sc", 0.9968, 0.6807, 0.6473], ["O", 0.5172, 0.2534, 0.4596], ["O", 0.6086, 0.6641, 0.6506], ["O", 0.0479, 0.1363, 0.6079], ["Sc", 0.2334, 0.4555, 0.4936], ["O", 0.1545, 0.3828, 0.6784], ["Sc", 0.322, 0.7443, 0.3192], ["Sc", 0.0693, 0.6381, 0.791], ["Sc", 0.4908, 0.5208, 0.8234], ["Sc", 0.4634, 0.0703, 0.7767], ["O", 0.5284, 0.954, 0.7185], ["O", 0.6816, 0.5539, 0.7988], ["O", 0.1969, 0.7292, 0.862], ["Sc", 0.004, 0.3023, 0.6134], ["Sc", 0.1387, 0.352, 0.3054], ["Sc", 0.821, 0.7237, 0.7506], ["Sc", 0.3411, 0.856, 0.6594], ["O", 0.7486, 0.6055, 0.4356], ["O", 0.4881, 0.6807, 0.7697], ["O", 0.8251, 0.873, 0.2884], ["O", 0.0064, 0.4941, 0.5952], ["O", 0.3225, 0.433, 0.5766], ["O", 0.5822, 0.5671, 0.5305], ["O", 0.3631, 0.0663, 0.3684], ["Sc", 0.4974, 0.463, 0.2854], ["O", 0.6244, 0.2349, 0.7106], ["O", 0.5155, 0.428, 0.3716], ["O", 0.9716, 0.8421, 0.6753], ["O", 0.7877, 0.0366, 0.3626], ["O", 0.8659, 0.9017, 0.5134], ["Sc", 0.7101, 0.1205, 0.6801], ["Sc", 0.8018, 0.3927, 0.5589], ["O", 0.3395, 0.0283, 0.6953], ["Sc", 0.5995, 0.8142, 0.7019], ["Sc", 0.9862, 0.056, 0.3472], ["O", 0.4609, 0.3605, 0.6608], ["O", 0.3455, 0.3652, 0.4668], ["O", 0.9042, 0.1906, 0.7015], ["Sc", 0.1474, 0.9357, 0.7379], ["O", 0.4314, 0.6122, 0.883], ["O", 0.9842, 0.1761, 0.276], ["O", 0.4821, 0.939, 0.84], ["Sc", 0.2304, 0.2129, 0.8051], ["Sc", 0.9321, 0.0103, 0.6784], ["O", 0.0432, 0.2839, 0.5222], ["O", 0.3033, 0.392, 0.2471], ["O", 0.1879, 0.2271, 0.3549], ["Sc", 0.5379, 0.5732, 0.4355], ["Sc", 0.6941, 0.4039, 0.4138], ["O", 0.71, 0.9589, 0.632], ["Sc", 0.1714, 0.898, 0.4145], ["Sc", 0.3401, 0.23, 0.4058], ["Sc", 0.1094, 0.6374, 0.5291], ["O", 0.2012, 0.0619, 0.4728], ["Sc", 0.4845, 0.1025, 0.291], ["Sc", 0.0481, 0.0919, 0.5151], ["O", 0.0828, 0.4984, 0.4597], ["O", 0.8472, 0.6047, 0.5776], ["O", 0.0044, 0.8792, 0.3699], ["Sc", 0.8502, 0.7154, 0.5069], ["Sc", 0.3769, 0.717, 0.8361], ["O", 0.9701, 0.3291, 0.366], ["O", 0.67, 0.7628, 0.3888], ["O", 0.9964, 0.7753, 0.7918], ["Sc", 0.7229, 0.4041, 0.7676], ["H", 0.8386, 0.8551, 0.2478], ["H", 0.4491, 0.671, 0.2405], ["H", 0.2789, 0.3078, 0.2245], ["H", 0.2559, 0.877, 0.2334], ["H", 0.499, 0.9819, 0.8787], ["H", 0.3719, 0.3277, 0.9086], ["H", 0.5242, 0.2732, 0.8517], ["H", 0.2073, 0.8188, 0.8732]]}, "definitions": "The barrier for holes is the channel's valence edge less the insulator's, and that for electrons is the insulator's conduction edge less the channel's. By our own rule, the glass's valence edge passes over one filled level for every 20 anions, which in oxides usually puts it 0.2 to 0.7 eV under the highest, and with nitrogen can put it further. Its conduction edge passes over up to as many empty levels that are spread over fewer than ten atoms.", "run_times": ["r²SCAN and HSE06 on the channel in our DFT code, 2 runs (3 to 12 atoms): 22 to 28 s each on 16 vCPUs (AMD EPYC, Intel Xeon).", "melt, quench and vibrations of the glass with PET-MAD, 6 runs (105 atoms): 959 to 2,937 s each on 4 vCPUs (AMD EPYC, Intel Xeon).", "r²SCAN relaxation of the glass in our DFT code, 6 runs (105 atoms): 75 to 466 s each on 16 vCPUs (AMD EPYC, Intel Xeon).", "levels of the glass in our DFT code, once with HSE06 and twice with dielectric-dependent PBE0, 6 runs (105 atoms): 253 to 497 s each on 16 vCPUs (AMD EPYC).", "melt and quench of the film with PET-MAD, 16 runs (127 atoms): 1,315 to 2,535 s each on 4 vCPUs (AMD EPYC, Intel Xeon).", "relaxation of the sheet on the film with PET-MAD and D3, 16 runs (163 atoms): 338 to 581 s each on 4 vCPUs (AMD EPYC).", "r²SCAN+rVV10 relaxation of the stack in our DFT code, 16 runs (163 atoms): 59 to 122 s each on 16 vCPUs (AMD EPYC, Intel Xeon)."]}